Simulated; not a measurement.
{"formula": "MnIrO4", "space_group": "Cmmm", "property": "band gap", "method": {"name": "HSE06, without phonons or spin–orbit coupling", "program": "dft", "known_error": "In our tests HSE06 and r²SCAN disagreed on which magnets are half-metals, as on Co₂MnSi and Co₂FeSi, and we have no test of one spin's gap against measurement."}, "notes": ["HSE06 exaggerates a metal's splitting of the spins, and can make a half-metal of one that really has no such gap, or no moments.", "The calculation keeps the crystal's symmetry, so it could miss a gap that needs orbitals or charges to order, or atoms to pair.", "Spin–orbit coupling, which is left out, can open a gap in a partly filled 4d or 5d shell.", "An atomic sphere holds only a third to three quarters of a 4d or 5d ion's spin.", "The remaining notes are on the crystal's structure and ground state.", "The magnetic orders were compared without spin–orbit coupling, which is strong on Ir, and can change which is lowest.", "r²SCAN+U can choose the wrong magnetic order, or give one to a crystal that really has none."], "caution": "The crystal's structure or ground state is in some doubt; see the notes after the results.", "values": {"band_gap_eV": 0.0, "gap_of_one_spin_eV": 2.53, "sizes_of_the_largest_moments_within_atomic_spheres_μB": {"Mn": 3.12, "Ir": 0.67, "O": 0.18}}, "structure": {"cell": {"a": 6.291, "b": 6.27, "c": 3.113}, "sites": [["Mn", "2a", 0, 0, 0], ["Ir", "2c", 0.5, 0, 0.5], ["O", "4h", 0.1954, 0, 0.5], ["O", "4i", 0, 0.3034, 0]], "relaxed_in": "r²SCAN+U (U = 1.7 eV on Mn)", "starting_structure": "a calculated one from the Open Quantum Materials Database"}, "ground_state": {"method": "r²SCAN+U", "program": "dft", "energy_above_hull_meV_per_atom": 11, "band_gap_eV": 0.0, "band_gap_with_spin_orbit_eV": 0.0, "magnetic_order": "ferrimagnetic"}, "notes_on_the_results": {"notes": ["The bands touch, cross or nearly do, so any gap is under 0.05 eV.", "The band edges aren't followed once the gap has closed, so how far the bands overlap or have crossed is unknown.", "It is a half-metal in HSE06: the minority spin has a gap of 2.53 eV, with the Fermi level about 0.2 eV above the gap's lower edge.", "In r²SCAN+U it isn't a half-metal.", "The remaining notes are on the crystal's structure and ground state.", "The crystal comes out as a metal with its U, which suits insulators: a U favours moments, and an order of charges or orbitals that would open a gap can be missed."]}, "run_times": {"this_property": ["HSE06 single point with band energies, 4 runs (6 atoms, 216 k-points, spin-polarised): from 17 s to 28 s (both of those: bands at 8 k-points) on 16 vCPUs (Intel Xeon), summing to 90 s.", "PBEsol+U single point, 5 runs (6 atoms, 54 k-points, spin-polarised): 6 to 12 s each on 4 vCPUs (Intel Xeon), summing to 43 s.", "PBEsol+U search for the lowest filling of the orbitals (6 atoms, 54 k-points, spin-polarised, light settings): 7 s on 4 vCPUs (Intel Xeon).", "Together these used 27 vCPU-minutes."]}}